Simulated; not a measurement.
{"title": "Infrared bands before and after a step. Dissociative adsorption, on bare α-Al₂O₃(0001): SiMe₃Cl dissociates at its bond to Cl", "sort": "dissociative adsorption", "process": "Steps of this sort occur in an inhibitor's adsorption for area-selective deposition. These molecules and this surface are one of many combinations that were calculated for comparison, and need not be a working process.", "equation": "SiMe₃Cl → SiMe₃* + Cl*", "notation": "A star marks what is bound to the surface. Me is methyl.", "surface": "bare α-Al₂O₃(0001)", "molecules": ["SiMe₃Cl, chlorotrimethylsilane"], "series": [{"series": "on several surfaces: SiMe₃Cl dissociates at its bond to Cl", "what_changes": "the surface", "here": "bare α-Al₂O₃(0001)"}, {"series": "on bare α-Al₂O₃(0001): SiMe₃L dissociates at its bond to L", "what_changes": "the ligand L", "here": "Cl"}, {"series": "on bare α-Al₂O₃(0001): a precursor of Si dissociates at its bond to Cl", "what_changes": "the rest of the precursor", "here": "SiMe₃Cl"}], "method": {"structures": "The slab was cut from the bulk crystal, with 4 Al–O₃–Al layers, of which the lowest is held. Its back is bare and relaxed. The cell has r²SCAN+rVV10's own lattice constants. A learned potential (or in a few steps a rule) proposed the step's product, and r²SCAN+rVV10 in our DFT code relaxed it and the surface before the step. Lower forms may exist. The periodic cell is 12.58 by 12.58 Å at 120°, with about 10 Å of vacuum along z. For this record each method relaxed all but the 35 held atoms again, in that same cell, by our quasi-Newton optimiser on VASP's forces, to 0.015 eV/Å unless a doubt says otherwise.", "dft": "Plane-wave PAW DFT in VASP 6.6.1, with a cutoff of 520 eV, the Γ point alone, Gaussian smearing of 0.01 eV, a dipole correction, and no spin unless a note says so. A value is r²SCAN+rVV10's unless it names another method.", "vibrations": "Each method's force constants are from central differences of its forces, at ±0.03 Å, or ±0.015 Å for an H on C, N, O, F or another H. Only the atoms whose positions are listed move: the added and the reacting groups, some other groups whose bond to H the step stretches, shortens or turns, and some of the atoms that hold them. The others are held in place, and atoms that a translation of the slab relates share their constants.", "bands": "A band gathers nearby modes with one assignment, and gives their summed intensity and their mean wavenumber, weighted by the intensities of r²SCAN+rVV10's modes. Another method's modes, and those with every moving H replaced by D, are matched by overlap, and left out where that is poor. Modes under 300 cm⁻¹ aren't given, nor the slab's own, nor most that are dark because like groups move out of phase. A band's coupling is the kinetic energy that the held neighbours would have as free masses, as a share of its own. It's stated from 4%, where the band is less sure, and the band is left out from 8%, or from 30% for a ligand's own motion. Some that are given still lie among the slab's own phonons, and would mix with them.", "assignments": "Our code makes the assignments, by each bond's share of the potential energy and the bends' kinetic energies. Shares are rough for bends, and for bonds in a ring or a bridge, so a name with a share under half is unsure too. “On” lists a group's bonded neighbours, and a dash says nothing of a bond's order. Symmetric and antisymmetric compare a bridge's bonds to like atoms, and otherwise the like bonds of the atom that is named first. A force constant is the Cartesian one between the bond's two atoms, along the bond, and not a valence one.", "intensities": "An intensity is the usual double-harmonic one, per mole of cells, for only the named directions of the field. The normal one is from the slope of the whole cell's dipole, so it includes the slab's screening, and is that for a field in the vacuum. The in-plane one sums both directions, from PBEsol's Born charges by perturbation theory, with no dipole correction. These are rough on so few k-points, and what their sum misses zero by is taken off the slab's own heavy atoms. ", "anharmonicity": "“With anharmonicity” is an estimate for stretches of H, which takes each bond as a Morse oscillator whose exponent is from DFT's forces at ±0.06 Å, with one exponent for all of a carbon's H. It's rough for hydrogen-bonded groups."}, "known_errors": ["Against 27 measured bands of groups on oxides and nitrides, mostly as powders or films, r²SCAN+rVV10's wavenumbers (with anharmonicity for stretches of H, and otherwise harmonic) are a median 1.5% off, or 27 cm⁻¹, with 11 too high. 25 are within 6%, and the worst is 9% off. Of 24 differences of 20 cm⁻¹ or more between like bands, 19 have the right sign, and their median error is 60%. 2 more measured bands couldn't be matched with a calculated one. 1 hadn't finished, and couldn't turn the verdict. That missed our marks, which were a median of 2.5%, nine in ten within 6%, four signs in five, and differences to 50%.", "Intensities weren't checked on surfaces. In 21 measured bands of 8 small gases, r²SCAN+rVV10's are a median 18% off, and lie between 0.7 and 1.6 times the measured ones, which are themselves unsure by 10 to 20%.", "On 10 structures, letting one more shell of atoms move moved the bands above 1200 cm⁻¹ by a median of under 0.1% (at most 0.9%), and moved or split the lower ones by a median 0.7% (at most 7.4%). The former's intensities of over 10 km/mol changed by a median of under 1% (at most 87%).", "On 10 structures, a cutoff of 800 eV with finer grids (or on a metal a finer k-mesh and semicore shells) moved the bands above 1200 cm⁻¹ by a median 0.4% (at most 0.9%), and moved or split the lower ones by a median 0.2% (at most 2.1%). The former's intensities of over 10 km/mol changed by a median 3% (at most 25%).", "Wavenumbers are unscaled, and are for this one structure at rest, with its periodic images moving in phase. Overtones, Fermi resonances, line widths, temperature, other conformers and sites, and coupling to groups that are held are all left out."], "doubts": ["Some of these results are doubtful; see the notes after them."], "after_the_step": {"moving_atoms": "Al₄SiC₃H₉OCl", "modes_given": "30 of 57", "bands": [{"assignment": "antisymmetric C–H stretch of CH₃ on Si", "at": "C142 C146 C150", "modes": 5, "harmonic_per_cm": {"r²SCAN+rVV10": 3108, "rev-vdW-DF2": 3025, "PBEsol": 3039}, "range_per_cm": [3074, 3149], "by_field_per_cm": {"normal": 3081, "in_plane": 3114}, "with_anharmonicity_per_cm": 2979, "harmonic_with_D_per_cm": 2298, "normal_intensity_km_per_mol": {"r²SCAN+rVV10": 11, "rev-vdW-DF2": 11, "PBEsol": 6.5}, "in_plane_intensity_km_per_mol": {"PBEsol": 59}, "bond_Å": {"r²SCAN+rVV10": 1.093, "rev-vdW-DF2": 1.101, "PBEsol": 1.103}, "force_constant_eV_per_Å2": 30.5}, {"assignment": "C–H stretch of CH₃ on Si", "at": "C142", "modes": 1, "harmonic_per_cm": {"r²SCAN+rVV10": 3029, "rev-vdW-DF2": 2948, "PBEsol": 2966}, "with_anharmonicity_per_cm": 2903, "harmonic_with_D_per_cm": 2214, "normal_intensity_km_per_mol": {"r²SCAN+rVV10": 2.3, "rev-vdW-DF2": 2.4, "PBEsol": 0.4}, "in_plane_intensity_km_per_mol": {"PBEsol": 5.7}, "bond_Å": {"r²SCAN+rVV10": 1.098, "rev-vdW-DF2": 1.107, "PBEsol": 1.108}, "force_constant_eV_per_Å2": 29.6}, {"assignment": "symmetric C–H stretch of CH₃ on Si", "at": "C146 C150", "modes": 2, "harmonic_per_cm": {"r²SCAN+rVV10": 3012, "rev-vdW-DF2": 2934, "PBEsol": 2946}, "range_per_cm": [3001, 3019], "with_anharmonicity_per_cm": 2883, "harmonic_with_D_per_cm": 2165, "normal_intensity_km_per_mol": {"r²SCAN+rVV10": 4.5, "rev-vdW-DF2": 3.9, "PBEsol": 4.0}, "in_plane_intensity_km_per_mol": {"PBEsol": 24}, "bond_Å": {"r²SCAN+rVV10": 1.095, "rev-vdW-DF2": 1.103, "PBEsol": 1.104}, "force_constant_eV_per_Å2": 30.0}, {"assignment": "C–H stretch of CH₃ on Si", "at": "C142", "modes": 1, "harmonic_per_cm": {"r²SCAN+rVV10": 2844, "rev-vdW-DF2": 2768, "PBEsol": 2802}, "with_anharmonicity_per_cm": 2717, "harmonic_with_D_per_cm": 2067, "normal_intensity_km_per_mol": {"r²SCAN+rVV10": 21, "rev-vdW-DF2": 21, "PBEsol": 13}, "in_plane_intensity_km_per_mol": {"PBEsol": 74}, "bond_Å": {"r²SCAN+rVV10": 1.115, "rev-vdW-DF2": 1.123, "PBEsol": 1.123}, "force_constant_eV_per_Å2": 25.3}, {"assignment": "antisymmetric deformation of CH₃ on Si", "at": "C142", "modes": 1, "harmonic_per_cm": {"r²SCAN+rVV10": 1501, "rev-vdW-DF2": 1458, "PBEsol": 1440}, "harmonic_with_D_per_cm": 1080, "normal_intensity_km_per_mol": {"r²SCAN+rVV10": 1.5, "rev-vdW-DF2": 1.5, "PBEsol": 2.9}, "in_plane_intensity_km_per_mol": {"PBEsol": 2.7}}, {"assignment": "antisymmetric deformation of CH₃ on Si", "at": "C142 C146 C150", "modes": 5, "harmonic_per_cm": {"r²SCAN+rVV10": 1435, "rev-vdW-DF2": 1395, "PBEsol": 1369}, "range_per_cm": [1413, 1454], "by_field_per_cm": {"normal": 1440, "in_plane": 1432}, "harmonic_with_D_per_cm": 1036, "normal_intensity_km_per_mol": {"r²SCAN+rVV10": 9.2, "rev-vdW-DF2": 8.3, "PBEsol": 10}, "in_plane_intensity_km_per_mol": {"PBEsol": 17}}, {"assignment": "umbrella of CH₃ on Si", "at": "C142 C146 C150", "modes": 3, "harmonic_per_cm": {"r²SCAN+rVV10": 1262, "rev-vdW-DF2": 1232, "PBEsol": 1203}, "range_per_cm": [1253, 1280], "by_field_per_cm": {"normal": 1271, "in_plane": 1260}, "harmonic_with_D_per_cm": 1000, "normal_intensity_km_per_mol": {"r²SCAN+rVV10": 21, "rev-vdW-DF2": 18, "PBEsol": 24}, "in_plane_intensity_km_per_mol": {"PBEsol": 73}}, {"assignment": "rock of CH₃ on Si", "at": "C142 C146 C150", "modes": 3, "harmonic_per_cm": {"r²SCAN+rVV10": 860, "rev-vdW-DF2": 841, "PBEsol": 830}, "range_per_cm": [849, 868], "harmonic_with_D_per_cm": 729, "normal_intensity_km_per_mol": {"r²SCAN+rVV10": 63, "rev-vdW-DF2": 49, "PBEsol": 65}, "in_plane_intensity_km_per_mol": {"PBEsol": 450}}, {"assignment": "rock of CH₃ on Si", "at": "C146 C150", "share_percent": 55, "mixed_with": "antisymmetric Si–C stretch of CH₃ on Si (26%)", "modes": 1, "harmonic_per_cm": {"r²SCAN+rVV10": 797, "rev-vdW-DF2": 779, "PBEsol": 770}, "normal_intensity_km_per_mol": {"r²SCAN+rVV10": 0.7, "rev-vdW-DF2": 0.5, "PBEsol": 0.8}, "in_plane_intensity_km_per_mol": {"PBEsol": 70}}, {"assignment": "Si–O stretch of O on three Al and Si", "at": "O125", "share_percent": 58, "mixed_with": "symmetric Al–O stretch of O on three Al and Si (35%)", "modes": 1, "harmonic_per_cm": {"r²SCAN+rVV10": 770, "rev-vdW-DF2": 738, "PBEsol": 739}, "harmonic_with_D_per_cm": 778, "normal_intensity_km_per_mol": {"r²SCAN+rVV10": 110, "rev-vdW-DF2": 49, "PBEsol": 98}, "in_plane_intensity_km_per_mol": {"PBEsol": 39}, "bond_Å": {"r²SCAN+rVV10": 1.726, "rev-vdW-DF2": 1.745, "PBEsol": 1.744}, "force_constant_eV_per_Å2": 13.1}, {"assignment": "rock of CH₃ on Si", "at": "C142 C146 C150", "share_percent": 53, "mixed_with": "antisymmetric Si–C stretch of CH₃ on Si (19%)", "modes": 1, "harmonic_per_cm": {"r²SCAN+rVV10": 753, "rev-vdW-DF2": 733, "PBEsol": 721}, "normal_intensity_km_per_mol": {"r²SCAN+rVV10": 1.7, "rev-vdW-DF2": 68, "PBEsol": 5.6}, "in_plane_intensity_km_per_mol": {"PBEsol": 160}}, {"assignment": "antisymmetric Si–C stretch of CH₃ on Si", "at": "C146 C150", "share_percent": 48, "mixed_with": "rock of CH₃ on Si (44%)", "modes": 1, "harmonic_per_cm": {"r²SCAN+rVV10": 695, "rev-vdW-DF2": 678, "PBEsol": 674}, "normal_intensity_km_per_mol": {"r²SCAN+rVV10": 0.1, "rev-vdW-DF2": 0.4, "PBEsol": 0.1}, "in_plane_intensity_km_per_mol": {"PBEsol": 27}, "bond_Å": {"r²SCAN+rVV10": 1.851, "rev-vdW-DF2": 1.864, "PBEsol": 1.854}, "force_constant_eV_per_Å2": 15.6}, {"assignment": "rock of CH₃ on Si", "at": "C142 C146 C150", "share_percent": 51, "mixed_with": "Si–C stretch of CH₃ on Si (18%); antisymmetric Si–C stretch of CH₃ on Si (17%)", "modes": 2, "harmonic_per_cm": {"r²SCAN+rVV10": 674, "rev-vdW-DF2": 659, "PBEsol": 651}, "range_per_cm": [662, 680], "normal_intensity_km_per_mol": {"r²SCAN+rVV10": 1.1, "rev-vdW-DF2": 1.0, "PBEsol": 2.4}, "in_plane_intensity_km_per_mol": {"PBEsol": 66}}, {"assignment": "symmetric Si–C stretch of CH₃ on Si", "at": "C142", "share_percent": 52, "mixed_with": "Al–O stretch of O on three Al and Si (17%)", "coupling_percent": 5, "modes": 1, "harmonic_per_cm": {"r²SCAN+rVV10": 639, "rev-vdW-DF2": 622, "PBEsol": 617}, "normal_intensity_km_per_mol": {"r²SCAN+rVV10": 4.0, "rev-vdW-DF2": 2.1, "PBEsol": 5.1}, "in_plane_intensity_km_per_mol": {"PBEsol": 14}, "bond_Å": {"r²SCAN+rVV10": 1.884, "rev-vdW-DF2": 1.894, "PBEsol": 1.891}, "force_constant_eV_per_Å2": 13.7}, {"assignment": "torsion of CH₃ on Si", "at": "C142", "share_percent": 61, "mixed_with": "motion of the slab's own bonds (32%)", "coupling_percent": 20, "modes": 1, "harmonic_per_cm": {"r²SCAN+rVV10": 402, "rev-vdW-DF2": 388, "PBEsol": 387}, "harmonic_with_D_per_cm": 307, "normal_intensity_km_per_mol": {"r²SCAN+rVV10": 16, "rev-vdW-DF2": 13, "PBEsol": 13}, "in_plane_intensity_km_per_mol": {"PBEsol": 42}}, {"assignment": "torsion of CH₃ on Si", "at": "C150", "modes": 1, "harmonic_per_cm": {"r²SCAN+rVV10": 315, "rev-vdW-DF2": 296, "PBEsol": 284}, "harmonic_with_D_per_cm": 225, "normal_intensity_km_per_mol": {"r²SCAN+rVV10": 0.5, "rev-vdW-DF2": 0.9, "PBEsol": 2.0}, "in_plane_intensity_km_per_mol": {"PBEsol": 11}}], "strongest_left_out_for_their_coupling": ["antisymmetric Al–O stretch of O on three Al and Si", "Al–O stretch of O on three Al and Si", "Al–Cl stretch of Cl on Al"], "agreement": "rev-vdW-DF2's wavenumbers lie a mean 2.9% below r²SCAN+rVV10's, and it agrees on the order of 26 of 26 pairs of bands 20 to 200 cm⁻¹ apart. PBEsol's wavenumbers lie a mean 3.7% below r²SCAN+rVV10's, and it agrees on the order of 26 of 26 pairs of bands 20 to 200 cm⁻¹ apart.", "positions_Å": "Al104 10.86 2.16 10.16; Al111 8.03 1.58 10.50; O125 9.51 1.07 11.59; Al134 13.46 2.60 11.98; Al138 9.87 -0.56 10.81; Si141 9.48 1.21 13.31; C142 9.65 3.00 13.91; H143 9.55 2.93 15.00; H144 10.61 3.48 13.71; H145 8.79 3.68 13.69; C146 10.81 0.17 14.04; H147 10.80 0.31 15.12; H148 10.62 -0.89 13.83; H149 11.80 0.43 13.67; C150 7.85 0.66 14.02; H151 7.05 1.38 13.84; H152 7.55 -0.32 13.63; H153 7.98 0.58 15.11; Cl154 13.44 2.66 14.12"}, "difference_spectrum": {"about": "r²SCAN+rVV10's harmonic spectrum of the moving groups alone, after the step less before, for a field along the normal, with Gaussian lines 20 cm⁻¹ wide at half height. These are its largest peaks above 950 cm⁻¹ that come from the bands given, each as the km/mol of one line of the same height. A band that only shifts makes a loss beside a gain, though one of the two can be too low or too weak to be listed. Gases aren't included. Nor are any groups that were held, whose intensities can change by as much or more, as an adsorbate screens or turns them.", "peaks": [{"per_cm": 3074, "gain": 8.4, "mostly": "antisymmetric C–H stretch of CH₃ on Si"}, {"per_cm": 3022, "gain": 4.4, "mostly": "symmetric C–H stretch of CH₃ on Si"}, {"per_cm": 2844, "gain": 21, "mostly": "C–H stretch of CH₃ on Si"}, {"per_cm": 1501, "gain": 1.5, "mostly": "antisymmetric deformation of CH₃ on Si"}, {"per_cm": 1452, "gain": 4.9, "mostly": "antisymmetric deformation of CH₃ on Si"}, {"per_cm": 1425, "gain": 3.3, "mostly": "antisymmetric deformation of CH₃ on Si"}, {"per_cm": 1277, "gain": 11, "mostly": "umbrella of CH₃ on Si"}, {"per_cm": 1265, "gain": 12, "mostly": "umbrella of CH₃ on Si"}]}, "notes": ["No bands were calculated before the step, where the reacting site has only bare atoms."], "notes_on_the_results": {"doubts": ["In the step, several of the slab's own bonds changed too. The equation doesn't show that."]}, "run_times": ["r²SCAN+rVV10 relaxation in VASP, after a rough warm-up in PBEsol (154 atoms): 1,450 s on 32 vCPUs (AMD EPYC).", "r²SCAN+rVV10 force constants and dipole derivatives by finite differences in VASP, after a rough warm-up in PBEsol, 6 runs (154 atoms): 1,515 to 7,938 s each on 32 vCPUs (AMD EPYC).", "rev-vdW-DF2 relaxation in VASP, after a rough warm-up in PBEsol (154 atoms): 789 s on 16 vCPUs (Intel Xeon).", "rev-vdW-DF2 force constants and dipole derivatives by finite differences in VASP, after a rough warm-up in PBEsol, 3 runs (154 atoms): 5,070 to 5,787 s each on 16 vCPUs (AMD EPYC, Intel Xeon).", "PBEsol relaxation in VASP, after a rough warm-up in PBEsol (154 atoms): 912 s on 16 vCPUs (Intel Xeon).", "PBEsol force constants and dipole derivatives by finite differences in VASP, after a rough warm-up in PBEsol, 3 runs (154 atoms): 2,037 to 3,019 s each on 16 vCPUs (AMD EPYC, Intel Xeon).", "PBEsol Born charges by perturbation theory in VASP, after a rough warm-up in PBEsol (154 atoms): 3,278 s on 16 vCPUs (AMD EPYC)."]}